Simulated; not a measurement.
{"formula": "Cu2PS5", "space_group": "P1", "property": "magnetic ground state among collinear orders", "method": {"name": "r²SCAN+rVV10", "program": "dft", "known_error": "On insulators without a U in our tests, it told rightly whether a magnet has a net moment or is an antiferromagnet in 124 of 135, missed measured ordered moments by 0.4 μB on average, and gave an order to 9 of 22 that really have none. Its competing phases and elements may have used any of our builds. Put on one zero, their energies agreed within 0.13 meV per atom in nine of ten, but about one magnetic run in fifty ended in another state."}, "notes": ["The moments are spins alone, and a site's is that within a sphere whose radius is about 0.4 of its atom's shortest bond.", "A label such as Cu2 counts that element's sites, in the structure's order."], "caution": "Some of these results are doubtful; see the notes after them.", "structure": {"cell": {"a": 4.888, "b": 5.995, "c": 6.19, "alpha": 97.47, "beta": 105.74, "gamma": 108.43}, "sites": [["Cu", "1a", 0, 0, 0], ["Cu", "1a", 0.1512, 0.6186, 0.3751], ["P", "1a", 0.16, 0.5348, 0.8255], ["S", "1a", 0.2249, 0.3359, 0.575], ["S", "1a", 0.398, 0.9554, 0.2748], ["S", "1a", 0.589, 0.7639, 0.0978], ["S", "1a", 0.9129, 0.3469, 0.0097], ["S", "1a", 0.9875, 0.7664, 0.6772]], "relaxed_in": "r²SCAN+rVV10", "starting_structure": "a calculated one from the Alexandria database"}, "values": {"magnetic_order": "antiferromagnetic", "kind_of_order_is_decided_in_this_method": true, "net_moment_μB_per_formula_unit": 0.0, "site_moments_μB": {"Cu2": [0.3, -0.3], "S1": [0.05, -0.05], "S2": [0.05, -0.05], "S4": [0.04, -0.04], "S5": [0.05, -0.05]}, "list_of_orders": [{"order": "the ground state's order (spins opposed in all of the Cu2–Cu2 pairs at 4.89 Å, all at 6.00 Å and none at 6.19 Å)", "energy_meV_per_magnetic_atom": -26}, {"order": "spins opposed in all of the Cu2–Cu2 pairs at 4.89 Å, none at 6.00 Å and none at 6.19 Å", "energy_meV_per_magnetic_atom": -22}, {"order": "spins opposed in all of the Cu2–Cu2 pairs at 4.89 Å, all at 6.00 Å and all at 6.19 Å", "energy_meV_per_magnetic_atom": -8.1}, {"order": "spins opposed in all of the Cu2–Cu2 pairs at 4.89 Å, none at 6.00 Å and all at 6.19 Å", "energy_meV_per_magnetic_atom": -6.8}, {"order": "parallel spins", "energy_meV_per_magnetic_atom": 0}]}, "ground_state": {"method": "r²SCAN+rVV10", "program": "dft", "energy_above_hull_meV_per_atom": 88}, "notes_on_the_results": {"notes": ["By their coarse meshes of k-points, the list's energies can be several meV off.", "The crystal's relaxation moved far from the starting structure.", "The crystal's strongest bonds, judged by their lengths, formed layers before its relaxation, and now form a three-dimensional network.", "Spins are opposed in all of the Cu2–Cu2 pairs at 4.89 Å and in all at 6.00 Å. The spins form alternating (1 −1 0) layers, 4.3 Å apart.", "This is the lowest state found from 13 collinear starts. The list's distances and energies, per magnetic atom, are from rougher runs with fewer k-points, on the structure relaxed from parallel spins. With the full k-points, and relaxed only where that promised a gain, this state lies 27 meV per magnetic atom below parallel spins. Relaxing this order promised next to no gain, so its structure is the one to which the parallel start relaxed. The list leaves out further states, from −1.4 up. The atoms that count as magnetic here are half of the Cu.", "In r²SCAN+rVV10, a gap as narrow as this crystal's is often half the real one, or less."]}}